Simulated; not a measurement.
{"formula": "C13H17BrCl2N2OPtS", "space_group": "P-1", "property": "spin–orbit splittings at the band edges", "method": {"name": "r²SCAN with spin–orbit coupling", "program": "dft", "known_error": "In our tests on 11 semiconductors with no atom heavier than tellurium, r²SCAN's split-off energies were typically 5% under the measured ones (in Carrier and Wei, arXiv:cond-mat/0403409), while its gaps are usually too narrow, and its spin splittings have had only one test against measurement (Sakano et al., arXiv:1205.3005)."}, "notes": ["The bands, and so the gap, were made self-consistent with spin–orbit coupling, with no atom moved.", "The crystal has an inversion, which with time reversal keeps every level twofold, so no band's spins are split.", "Coordinates of k are in the reciprocal axes of the conventional cell.", "The remaining notes are on the crystal's structure and ground state.", "In a crystal of molecules, the gap in r²SCAN+rVV10 was typically 35 to 45% narrower than by G₀W₀ in our tests."], "values": {"r²SCAN_gap_without_the_coupling_eV": 3.78, "r²SCAN_gap_with_the_coupling_eV": 3.73, "valence_top_at": "near k = (0.33, −0.5, 0.17)", "conduction_bottom_at": "zone-boundary point k = (0, 0, 0.5)", "valence_spin_splitting_meV": 0, "valence_spin_splitting_coefficient_α_eV_Å": 0, "conduction_spin_splitting_meV": 0, "conduction_spin_splitting_coefficient_α_eV_Å": 0}, "structure": {"cell": {"a": 7.706, "b": 9.982, "c": 11.001, "alpha": 91.66, "beta": 97.91, "gamma": 98.62}, "sites": [["N", "2i", 0.1791, 0.0073, 0.3076], ["N", "2i", 0.2855, 0.0741, 0.4941], ["H", "2i", 0.0716, 0.6876, 0.7626], ["H", "2i", 0.0574, 0.8055, 0.3423], ["H", "2i", 0.062, 0.462, 0.1939], ["H", "2i", 0.089, 0.526, 0.6959], ["H", "2i", 0.1348, 0.1067, 0.1467], ["H", "2i", 0.1455, 0.6059, 0.4683], ["H", "2i", 0.1737, 0.4156, 0.9916], ["H", "2i", 0.1972, 0.8914, 0.5816], ["H", "2i", 0.1853, 0.9421, 0.8529], ["H", "2i", 0.2621, 0.9756, 0.138], ["H", "2i", 0.3058, 0.6142, 0.3616], ["H", "2i", 0.3611, 0.5608, 0.515], ["H", "2i", 0.2723, 0.179, 0.6594], ["H", "2i", 0.4377, 0.2515, 0.5738], ["H", "2i", 0.4577, 0.3299, 1.004], ["H", "2i", 0.4648, 0.0919, 0.931], ["H", "2i", 0.5341, 0.8978, 0.3443], ["Pt", "2i", 0.3712, 0.29, 0.3154], ["C", "2i", 0.0005, 0.4128, 0.2679], ["C", "2i", 0.0193, 0.0918, 0.8767], ["C", "2i", 0.0201, 0.2259, 0.9166], ["C", "2i", 0.1343, 0.9002, 0.3796], ["C", "2i", 0.1461, 0.0034, 0.173], ["C", "2i", 0.1763, 0.3119, 0.9612], ["C", "2i", 0.1828, 0.0463, 0.8826], ["C", "2i", 0.2005, 0.9427, 0.4971], ["C", "2i", 0.2553, 0.5625, 0.4383], ["C", "2i", 0.272, 0.1149, 0.3777], ["C", "2i", 0.3369, 0.2634, 0.9664], ["C", "2i", 0.3402, 0.1305, 0.9267], ["C", "2i", 0.371, 0.1568, 0.6029], ["O", "2i", 0.0876, 0.326, 0.4891], ["S", "2i", 0.1715, 0.3916, 0.389], ["Br", "2i", 0.1976, 0.7027, 0.0912], ["Cl", "2i", 0.4226, 0.8257, 0.7627], ["Cl", "2i", 0.5038, 0.4915, 0.2343]], "relaxed_in": "r²SCAN+rVV10", "starting_structure": "a measured one from the Crystallography Open Database"}, "ground_state": {"method": "r²SCAN+rVV10", "program": "dft", "energy_above_hull_meV_per_atom": 239, "magnetic_order": "none"}, "notes_on_the_results": {"notes": ["Without the coupling, neither edge is a threefold level that lies clear of the other bands, so no split-off energy is given.", "The remaining notes are on the crystal's structure and ground state.", "Its volume ends 5% smaller than in the measured structure from which it began. The calculation leaves out thermal and zero-point expansion."]}, "run_times": {"this_property": ["r²SCAN single point, 2 runs (76 atoms): 12 s (12 k-points) and 41 s (60 k-points) on 16 vCPUs (Intel Xeon).", "r²SCAN single point with band energies, 2 runs (76 atoms, 12 k-points): 41 s (bands at 70 k-points) and 2.2 min (bands at 84 k-points) on 16 vCPUs (Intel Xeon).", "r²SCAN+SOC single point with band energies (76 atoms, 12 k-points, with a search for the band edges over many further k-points): 38 s on 16 vCPUs (Intel Xeon).", "Together these used 71 vCPU-minutes."]}}